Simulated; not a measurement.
{"material": "amorphous ScYO₃ on GaN", "family": "amorphous insulators on GaN and silicon carbide", "design": {"channel": "GaN", "host": "Y", "guest": "Sc", "share": 0.5, "nitrogen": 0}, "what": "one periodic stack of amorphous ScYO₃ and GaN(0001), with two interfaces", "formula": "Ga120Sc21Y21H18N120O72", "method": "Quenched from the melt with the learned potential PET-MAD, and partly relaxed in r²SCAN with the channel's inner planes held. The barriers use this stack's line-up, HSE06 edges for the channel, and dielectric-dependent PBE0 edges for the vibrating glass. The channel is two mirrored halves, whose backs are capped with hydrogen and face each other across a gap.", "check_against_measurements": {"summary": "Barriers for holes were compared with 18 photoemission values from three groups, mostly of simple oxides on GaN. A change of insulator within one group's values was 0.63 eV off, against 1.03 eV for predicting no change, but among the metal oxides alone it was hardly better than predicting no change. Barriers for electrons failed the same check (1.6 eV off, no better than no change), and oxynitrides, the interface's own dipole and the other properties are unchecked.", "properties": {"barrier for holes": {"bar": "missed, with an error in a change of 0.63 eV, where 0.5 was allowed and predicting no change gives 1.03", "least_change_taken_as_resolved": "0.65 eV"}}, "failed": {"barrier for electrons": "an error in a change of 1.63 eV, against a bar of 0.50 and 1.60 for predicting no change"}}, "known_limit": "Against 12 measured cases on GaN and SiC, ten of this method's conduction edges were within about 0.8 eV, as often high as low. MgO's was about 3 eV too low, and that of an oxide of Al and Ti 1.5 eV too high. So a change in the barrier for electrons between insulators was no better than predicting none.", "caveats": ["By our own rule, a cell is partly crystallised if its cations' strongest Bragg peak is over half a perfect crystal's. Glassy ones have 0.15 to 0.4 of it, and some lie between.", "The hybrid's gaps of these glasses can miss those of real films by about 2 eV either way. Silica's is 9.9 eV against a measured 8.9 (Afanas'ev and Stesmans, 2000), and MgO's barriers on GaN are 2.3 eV for holes and 0.1 for electrons, against a measured 1.2 and 2.8 (Supardan and colleagues, 2019)."], "quench_ps": 13.8, "partly_crystallised": false, "strongest_bragg_peak_of_the_cations": 0.43, "barriers_ev": {"electrons": 1.608, "holes": 1.12}, "r2scan_gap_at_one_k_point_ev": 2.38, "largest_force_left_ev_angstrom": 0.245, "structure_from_learned_potential": {"lattice_angstrom": [[9.567, 5.524, 0.0], [-9.567, 5.524, 0.0], [0.0, 0.0, 45.063]], "sites_fractional": [["Ga", 0.0014, 0.4961, 0.6245], ["Ga", 0.168, 0.8323, 0.6242], ["Ga", 0.9964, 0.995, 0.6249], ["Ga", 0.163, 0.3295, 0.6236], ["Ga", 0.3322, 0.6635, 0.6207], ["Ga", 0.3304, 0.1643, 0.6209], ["Ga", 0.4997, 0.4971, 0.6225], ["Ga", 0.6651, 0.8295, 0.6221], ["Ga", 0.5032, 0.0039, 0.6198], ["Ga", 0.6666, 0.3333, 0.6202], ["Ga", 0.8333, 0.6649, 0.6228], ["Ga", 0.835, 0.1665, 0.6243], ["N", 0.1641, 0.6643, 0.6089], ["N", 0.3316, 0.9976, 0.6077], ["N", 0.1617, 0.1628, 0.6091], ["N", 0.3311, 0.4949, 0.6085], ["N", 0.5001, 0.8332, 0.6081], ["N", 0.4979, 0.3314, 0.6075], ["N", 0.6669, 0.6636, 0.6081], ["N", 0.8327, 0.9981, 0.6092], ["N", 0.6718, 0.1685, 0.6076], ["N", 0.8364, 0.5005, 0.6088], ["N", 0.0006, 0.8315, 0.6095], ["N", 0.0001, 0.3314, 0.6086], ["Ga", 0.1655, 0.6663, 0.5654], ["Ga", 0.3323, 0.9992, 0.5647], ["Ga", 0.1652, 0.1661, 0.5654], ["Ga", 0.3327, 0.4986, 0.5651], ["Ga", 0.5003, 0.8332, 0.5647], ["Ga", 0.4996, 0.3333, 0.5645], ["Ga", 0.6669, 0.6662, 0.565], ["Ga", 0.8338, 0.0003, 0.5657], ["Ga", 0.6684, 0.1671, 0.5645], ["Ga", 0.8347, 0.5008, 0.5653], ["Ga", 0.0004, 0.8335, 0.5657], ["Ga", 1.0, 0.3332, 0.5655], ["N", 0.0, 0.5, 0.5508], ["N", 0.1667, 0.8333, 0.5508], ["N", 0.0, 0.0, 0.5508], ["N", 0.1667, 0.3333, 0.5508], ["N", 0.3333, 0.6667, 0.5508], ["N", 0.3333, 0.1667, 0.5508], ["N", 0.5, 0.5, 0.5508], ["N", 0.6667, 0.8333, 0.5508], ["N", 0.5, 0.0, 0.5508], ["N", 0.6667, 0.3333, 0.5508], ["N", 0.8333, 0.6667, 0.5508], ["N", 0.8333, 0.1667, 0.5508], ["Ga", 0.0, 0.5, 0.5074], ["Ga", 0.1667, 0.8333, 0.5074], ["Ga", 0.0, 0.0, 0.5074], ["Ga", 0.1667, 0.3333, 0.5074], ["Ga", 0.3333, 0.6667, 0.5074], ["Ga", 0.3333, 0.1667, 0.5074], ["Ga", 0.5, 0.5, 0.5074], ["Ga", 0.6667, 0.8333, 0.5074], ["Ga", 0.5, 0.0, 0.5074], ["Ga", 0.6667, 0.3333, 0.5074], ["Ga", 0.8333, 0.6667, 0.5074], ["Ga", 0.8333, 0.1667, 0.5074], ["N", 0.1667, 0.6667, 0.4932], ["N", 0.3333, 1.0, 0.4932], ["N", 0.1667, 0.1667, 0.4932], ["N", 0.3333, 0.5, 0.4932], ["N", 0.5, 0.8333, 0.4932], ["N", 0.5, 0.3333, 0.4932], ["N", 0.6667, 0.6667, 0.4932], ["N", 0.8333, 1.0, 0.4932], ["N", 0.6667, 0.1667, 0.4932], ["N", 0.8333, 0.5, 0.4932], ["N", 0.0, 0.8333, 0.4932], ["N", 1.0, 0.3333, 0.4932], ["Ga", 0.1667, 0.6667, 0.4497], ["Ga", 0.3333, 1.0, 0.4497], ["Ga", 0.1667, 0.1667, 0.4497], ["Ga", 0.3333, 0.5, 0.4497], ["Ga", 0.5, 0.8333, 0.4497], ["Ga", 0.5, 0.3333, 0.4497], ["Ga", 0.6667, 0.6667, 0.4497], ["Ga", 0.8333, 1.0, 0.4497], ["Ga", 0.6667, 0.1667, 0.4497], ["Ga", 0.8333, 0.5, 0.4497], ["Ga", 0.0, 0.8333, 0.4497], ["Ga", 1.0, 0.3333, 0.4497], ["N", 0.0, 0.5, 0.4355], ["N", 0.1667, 0.8333, 0.4355], ["N", 0.0, 0.0, 0.4355], ["N", 0.1667, 0.3333, 0.4355], ["N", 0.3333, 0.6667, 0.4355], ["N", 0.3333, 0.1667, 0.4355], ["N", 0.5, 0.5, 0.4355], ["N", 0.6667, 0.8333, 0.4355], ["N", 0.5, 0.0, 0.4355], ["N", 0.6667, 0.3333, 0.4355], ["N", 0.8333, 0.6667, 0.4355], ["N", 0.8333, 0.1667, 0.4355], ["Ga", 0.0, 0.5, 0.3921], ["Ga", 0.1667, 0.8333, 0.3921], ["Ga", 0.0, 0.0, 0.3921], ["Ga", 0.1667, 0.3333, 0.3921], ["Ga", 0.3333, 0.6667, 0.3921], ["Ga", 0.3333, 0.1667, 0.3921], ["Ga", 0.5, 0.5, 0.3921], ["Ga", 0.6667, 0.8333, 0.3921], ["Ga", 0.5, 0.0, 0.3921], ["Ga", 0.6667, 0.3333, 0.3921], ["Ga", 0.8333, 0.6667, 0.3921], ["Ga", 0.8333, 0.1667, 0.3921], ["N", 0.1667, 0.6667, 0.3779], ["N", 0.3333, 1.0, 0.3779], ["N", 0.1667, 0.1667, 0.3779], ["N", 0.3333, 0.5, 0.3779], ["N", 0.5, 0.8333, 0.3779], ["N", 0.5, 0.3333, 0.3779], ["N", 0.6667, 0.6667, 0.3779], ["N", 0.8333, 1.0, 0.3779], ["N", 0.6667, 0.1667, 0.3779], ["N", 0.8333, 0.5, 0.3779], ["N", 0.0, 0.8333, 0.3779], ["N", 1.0, 0.3333, 0.3779], ["H", 0.3333, 1.0, 0.3553], ["H", 0.1667, 0.1667, 0.3553], ["H", 0.3333, 0.5, 0.3553], ["H", 0.5, 0.8333, 0.3553], ["H", 0.6667, 0.6667, 0.3553], ["H", 0.6667, 0.1667, 0.3553], ["H", 0.8333, 0.5, 0.3553], ["H", 0.0, 0.8333, 0.3553], ["H", 1.0, 0.3333, 0.3553], ["Ga", 0.0012, 0.5026, 0.9972], ["Ga", 0.1667, 0.8365, 0.0009], ["Ga", 0.0, 0.0042, 0.9993], ["Ga", 0.1654, 0.3324, 0.9981], ["Ga", 0.3351, 0.6709, 0.9994], ["Ga", 0.333, 0.1679, 0.9993], ["Ga", 0.4939, 0.4964, 0.9982], ["Ga", 0.667, 0.8345, 0.0075], ["Ga", 0.5014, 0.0048, 0.002], ["Ga", 0.6688, 0.341, 0.0006], ["Ga", 0.8382, 0.6699, 0.9988], ["Ga", 0.827, 0.1699, 0.999], ["N", 0.1677, 0.6695, 0.0138], ["N", 0.3325, 0.0022, 0.0148], ["N", 0.1664, 0.169, 0.0141], ["N", 0.3311, 0.5017, 0.0132], ["N", 0.5007, 0.8357, 0.0152], ["N", 0.4979, 0.3347, 0.0143], ["N", 0.6656, 0.6649, 0.0128], ["N", 0.8331, 0.0036, 0.0141], ["N", 0.6654, 0.172, 0.0152], ["N", 0.8382, 0.5053, 0.0142], ["N", 0.9999, 0.8378, 0.014], ["N", 0.9991, 0.3345, 0.0127], ["Ga", 0.1661, 0.6664, 0.0571], ["Ga", 0.3328, 0.0007, 0.0578], ["Ga", 0.1672, 0.1676, 0.0572], ["Ga", 0.3327, 0.4997, 0.0568], ["Ga", 0.4982, 0.8332, 0.0588], ["Ga", 0.4995, 0.333, 0.0573], ["Ga", 0.6665, 0.664, 0.0577], ["Ga", 0.8356, 0.0027, 0.0582], ["Ga", 0.6671, 0.1679, 0.0579], ["Ga", 0.8348, 0.5005, 0.0573], ["Ga", 0.0, 0.8339, 0.0574], ["Ga", 0.0006, 0.3343, 0.0565], ["N", 0.0, 0.5, 0.0718], ["N", 0.1667, 0.8333, 0.0718], ["N", 0.0, 0.0, 0.0718], ["N", 0.1667, 0.3333, 0.0718], ["N", 0.3333, 0.6667, 0.0718], ["N", 0.3333, 0.1667, 0.0718], ["N", 0.5, 0.5, 0.0718], ["N", 0.6667, 0.8333, 0.0718], ["N", 0.5, 0.0, 0.0718], ["N", 0.6667, 0.3333, 0.0718], ["N", 0.8333, 0.6667, 0.0718], ["N", 0.8333, 0.1667, 0.0718], ["Ga", 0.0, 0.5, 0.1153], ["Ga", 0.1667, 0.8333, 0.1153], ["Ga", 0.0, 0.0, 0.1153], ["Ga", 0.1667, 0.3333, 0.1153], ["Ga", 0.3333, 0.6667, 0.1153], ["Ga", 0.3333, 0.1667, 0.1153], ["Ga", 0.5, 0.5, 0.1153], ["Ga", 0.6667, 0.8333, 0.1153], ["Ga", 0.5, 0.0, 0.1153], ["Ga", 0.6667, 0.3333, 0.1153], ["Ga", 0.8333, 0.6667, 0.1153], ["Ga", 0.8333, 0.1667, 0.1153], ["N", 0.1667, 0.6667, 0.1295], ["N", 0.3333, 1.0, 0.1295], ["N", 0.1667, 0.1667, 0.1295], ["N", 0.3333, 0.5, 0.1295], ["N", 0.5, 0.8333, 0.1295], ["N", 0.5, 0.3333, 0.1295], ["N", 0.6667, 0.6667, 0.1295], ["N", 0.8333, 1.0, 0.1295], ["N", 0.6667, 0.1667, 0.1295], ["N", 0.8333, 0.5, 0.1295], ["N", 0.0, 0.8333, 0.1295], ["N", 1.0, 0.3333, 0.1295], ["Ga", 0.1667, 0.6667, 0.1729], ["Ga", 0.3333, 1.0, 0.1729], ["Ga", 0.1667, 0.1667, 0.1729], ["Ga", 0.3333, 0.5, 0.1729], ["Ga", 0.5, 0.8333, 0.1729], ["Ga", 0.5, 0.3333, 0.1729], ["Ga", 0.6667, 0.6667, 0.1729], ["Ga", 0.8333, 1.0, 0.1729], ["Ga", 0.6667, 0.1667, 0.1729], ["Ga", 0.8333, 0.5, 0.1729], ["Ga", 0.0, 0.8333, 0.1729], ["Ga", 1.0, 0.3333, 0.1729], ["N", 0.0, 0.5, 0.1871], ["N", 0.1667, 0.8333, 0.1871], ["N", 0.0, 0.0, 0.1871], ["N", 0.1667, 0.3333, 0.1871], ["N", 0.3333, 0.6667, 0.1871], ["N", 0.3333, 0.1667, 0.1871], ["N", 0.5, 0.5, 0.1871], ["N", 0.6667, 0.8333, 0.1871], ["N", 0.5, 0.0, 0.1871], ["N", 0.6667, 0.3333, 0.1871], ["N", 0.8333, 0.6667, 0.1871], ["N", 0.8333, 0.1667, 0.1871], ["Ga", 0.0, 0.5, 0.2305], ["Ga", 0.1667, 0.8333, 0.2305], ["Ga", 0.0, 0.0, 0.2305], ["Ga", 0.1667, 0.3333, 0.2305], ["Ga", 0.3333, 0.6667, 0.2305], ["Ga", 0.3333, 0.1667, 0.2305], ["Ga", 0.5, 0.5, 0.2305], ["Ga", 0.6667, 0.8333, 0.2305], ["Ga", 0.5, 0.0, 0.2305], ["Ga", 0.6667, 0.3333, 0.2305], ["Ga", 0.8333, 0.6667, 0.2305], ["Ga", 0.8333, 0.1667, 0.2305], ["N", 0.1667, 0.6667, 0.2447], ["N", 0.3333, 1.0, 0.2447], ["N", 0.1667, 0.1667, 0.2447], ["N", 0.3333, 0.5, 0.2447], ["N", 0.5, 0.8333, 0.2447], ["N", 0.5, 0.3333, 0.2447], ["N", 0.6667, 0.6667, 0.2447], ["N", 0.8333, 1.0, 0.2447], ["N", 0.6667, 0.1667, 0.2447], ["N", 0.8333, 0.5, 0.2447], ["N", 0.0, 0.8333, 0.2447], ["N", 1.0, 0.3333, 0.2447], ["H", 0.3333, 1.0, 0.2674], ["H", 0.1667, 0.1667, 0.2674], ["H", 0.3333, 0.5, 0.2674], ["H", 0.5, 0.8333, 0.2674], ["H", 0.6667, 0.6667, 0.2674], ["H", 0.6667, 0.1667, 0.2674], ["H", 0.8333, 0.5, 0.2674], ["H", 0.0, 0.8333, 0.2674], ["H", 1.0, 0.3333, 0.2674], ["O", 0.1315, 0.9899, 0.7259], ["Y", 0.6174, 0.1836, 0.9339], ["Sc", 0.4652, 0.7968, 0.7491], ["O", 0.8064, 0.8092, 0.7182], ["Y", 0.7626, 0.0741, 0.8688], ["O", 0.3398, 0.466, 0.8995], ["O", 0.1065, 0.9656, 0.7861], ["Sc", 0.4921, 0.392, 0.8119], ["O", 0.8286, 0.658, 0.6653], ["O", 0.4754, 0.9674, 0.7712], ["Y", 0.6694, 0.526, 0.9311], ["O", 0.7711, 0.2216, 0.9003], ["O", 0.512, 0.3065, 0.9082], ["O", 0.995, 0.9813, 0.6663], ["Y", 0.6615, 0.1468, 0.748], ["O", 0.8638, 0.9691, 0.7892], ["O", 0.593, 0.7805, 0.7797], ["O", 0.3424, 0.2241, 0.7787], ["O", 0.1668, 0.3277, 0.9564], ["Sc", 0.9257, 0.1585, 0.8074], ["Sc", 0.8227, 0.5177, 0.7586], ["O", 0.5074, 0.0267, 0.6607], ["O", 0.7614, 0.4415, 0.8449], ["O", 0.8005, 0.1606, 0.9592], ["Y", 0.5277, 0.9269, 0.8154], ["O", 0.4949, 0.488, 0.7712], ["Sc", 0.3498, 0.3186, 0.93], ["O", 0.2125, 0.9964, 0.8477], ["O", 0.5863, 0.0875, 0.8484], ["Y", 0.1694, 0.1556, 0.6921], ["O", 0.8851, 0.0107, 0.8954], ["Y", 0.2629, 0.3995, 0.7593], ["O", 0.2601, 0.4814, 0.8407], ["O", 0.1878, 0.6886, 0.9102], ["Sc", 0.4963, 0.1795, 0.6804], ["O", 0.6755, 0.3611, 0.9605], ["Sc", 0.7052, 0.2715, 0.8188], ["O", 0.064, 0.8577, 0.9027], ["O", 0.3331, 0.6626, 0.6615], ["Y", 0.4331, 0.1671, 0.8677], ["O", 0.5028, 0.5074, 0.6634], ["O", 0.8546, 0.5574, 0.9016], ["O", 0.8061, 0.6731, 0.7803], ["Sc", 0.9868, 0.3177, 0.6944], ["O", 0.0584, 0.3552, 0.897], ["Sc", 0.2018, 0.1297, 0.8153], ["O", 0.5067, 0.6599, 0.7197], ["Y", 0.3696, 0.8419, 0.6845], ["O", 0.3389, 0.2922, 0.8437], ["Y", 0.9181, 0.4264, 0.8755], ["Y", 0.2052, 0.5164, 0.931], ["Sc", 0.1333, 0.6183, 0.7474], ["O", 0.8825, 0.2653, 0.8402], ["O", 0.5118, 0.233, 0.8224], ["O", 0.6532, 0.3342, 0.661], ["Y", 0.4741, 0.6305, 0.8639], ["O", 0.2879, 0.7974, 0.7285], ["O", 0.352, 0.6959, 0.9588], ["Sc", 0.3398, 0.8551, 0.9385], ["O", 0.7416, 0.1379, 0.792], ["O", 0.6421, 0.632, 0.8917], ["Sc", 0.4948, 0.3326, 0.7453], ["O", 0.3163, 0.1583, 0.9582], ["O", 0.3299, 0.1639, 0.6621], ["O", 0.891, 0.7995, 0.8429], ["O", 0.6565, 0.8666, 0.8427], ["O", 0.9859, 0.4676, 0.6653], ["Sc", 0.0051, 0.6736, 0.9328], ["Sc", 0.7657, 0.6101, 0.8638], ["O", 0.6597, 0.3353, 0.7721], ["Y", 0.3328, 0.505, 0.6897], ["O", 0.9828, 0.5339, 0.7819], ["O", 0.5987, 0.9537, 0.7193], ["O", 0.1695, 0.8478, 0.9587], ["Y", 0.0086, 0.8145, 0.6954], ["O", 0.0589, 0.6426, 0.8454], ["Sc", 0.6602, 0.658, 0.6867], ["O", 0.3334, 0.3338, 0.7197], ["Sc", 0.1925, 0.3228, 0.8694], ["O", 0.1985, 0.7826, 0.7858], ["Sc", 0.7353, 0.7914, 0.8128], ["O", 0.4824, 0.4805, 0.9575], ["O", 0.1835, 0.1583, 0.9031], ["Sc", 0.018, 0.9727, 0.873], ["O", 0.8475, 0.1642, 0.665], ["Y", 0.0091, 0.7505, 0.807], ["O", 0.8518, 0.6746, 0.9581], ["O", 0.1567, 0.3238, 0.6658], ["Sc", 0.6505, 0.6681, 0.7516], ["Sc", 0.0034, 0.028, 0.7567], ["O", 0.8267, 0.3168, 0.7193], ["O", 0.4961, 0.0, 0.9616], ["Y", 0.1949, 0.6033, 0.8155], ["Y", 0.8202, 0.4717, 0.6898], ["O", 0.3622, 0.7673, 0.8436], ["O", 0.0271, 0.5256, 0.9567], ["O", 0.6644, 0.814, 0.6628], ["O", 0.9715, 0.6306, 0.7244], ["Y", 0.285, 0.9772, 0.759], ["O", 0.9821, 0.1405, 0.7189], ["O", 0.0003, 0.0182, 0.9585], ["O", 0.0889, 0.2192, 0.7808], ["O", 0.6707, 0.5088, 0.7235], ["Y", 0.7852, 0.983, 0.6938], ["Y", 0.9597, 0.17, 0.9306], ["O", 0.4742, 0.1542, 0.7249], ["O", 0.1538, 0.4636, 0.722], ["O", 0.0457, 0.1313, 0.8418], ["O", 0.3931, 0.988, 0.9027], ["Y", 0.2217, 0.8212, 0.8718], ["Sc", 0.1467, 0.0063, 0.936], ["O", 0.6017, 0.5874, 0.8324], ["O", 0.1795, 0.834, 0.6655], ["O", 0.289, 0.6034, 0.7714]]}, "structure_after_r2scan": {"lattice_angstrom": [[9.567, 5.524, 0.0], [-9.567, 5.524, 0.0], [0.0, 0.0, 45.063]], "sites_fractional": [["Ga", 0.998, 0.4926, 0.6245], ["Ga", 0.1684, 0.8298, 0.6237], ["Ga", 0.9946, 0.9915, 0.6249], ["Ga", 0.1608, 0.3259, 0.6237], ["Ga", 0.3303, 0.6605, 0.6214], ["Ga", 0.3282, 0.1618, 0.6212], ["Ga", 0.4988, 0.4951, 0.623], ["Ga", 0.6635, 0.8265, 0.6229], ["Ga", 0.5013, 0.002, 0.6204], ["Ga", 0.6637, 0.3299, 0.6204], ["Ga", 0.8304, 0.6617, 0.6233], ["Ga", 0.8332, 0.1626, 0.6237], ["N", 0.1626, 0.6606, 0.6089], ["N", 0.331, 0.9965, 0.6076], ["N", 0.1597, 0.1598, 0.6091], ["N", 0.3299, 0.4924, 0.6089], ["N", 0.4986, 0.8309, 0.6087], ["N", 0.4957, 0.3292, 0.6076], ["N", 0.6652, 0.6615, 0.6084], ["N", 0.8307, 0.9941, 0.6092], ["N", 0.6698, 0.1659, 0.6077], ["N", 0.8336, 0.4976, 0.6089], ["N", 0.9991, 0.8278, 0.6097], ["N", 0.9985, 0.3289, 0.6086], ["Ga", 0.1654, 0.6658, 0.5655], ["Ga", 0.3325, 0.9993, 0.5647], ["Ga", 0.165, 0.1657, 0.5655], ["Ga", 0.3326, 0.4983, 0.5654], ["Ga", 0.5003, 0.8331, 0.5651], ["Ga", 0.4992, 0.3332, 0.5647], ["Ga", 0.6668, 0.666, 0.5652], ["Ga", 0.8334, 0.9995, 0.5657], ["Ga", 0.668, 0.1668, 0.5647], ["Ga", 0.8343, 0.5005, 0.5654], ["Ga", 0.0, 0.833, 0.5659], ["Ga", 0.9999, 0.333, 0.5655], ["N", 0.0, 0.5, 0.5508], ["N", 0.1667, 0.8333, 0.5508], ["N", 0.0, 0.0, 0.5508], ["N", 0.1667, 0.3333, 0.5508], ["N", 0.3333, 0.6667, 0.5508], ["N", 0.3333, 0.1667, 0.5508], ["N", 0.5, 0.5, 0.5508], ["N", 0.6667, 0.8333, 0.5508], ["N", 0.5, 0.0, 0.5508], ["N", 0.6667, 0.3333, 0.5508], ["N", 0.8333, 0.6667, 0.5508], ["N", 0.8333, 0.1667, 0.5508], ["Ga", 0.0, 0.5, 0.5074], ["Ga", 0.1667, 0.8333, 0.5074], ["Ga", 0.0, 0.0, 0.5074], ["Ga", 0.1667, 0.3333, 0.5074], ["Ga", 0.3333, 0.6667, 0.5074], ["Ga", 0.3333, 0.1667, 0.5074], ["Ga", 0.5, 0.5, 0.5074], ["Ga", 0.6667, 0.8333, 0.5074], ["Ga", 0.5, 0.0, 0.5074], ["Ga", 0.6667, 0.3333, 0.5074], ["Ga", 0.8333, 0.6667, 0.5074], ["Ga", 0.8333, 0.1667, 0.5074], ["N", 0.1667, 0.6667, 0.4932], ["N", 0.3333, 1.0, 0.4932], ["N", 0.1667, 0.1667, 0.4932], ["N", 0.3333, 0.5, 0.4932], ["N", 0.5, 0.8333, 0.4932], ["N", 0.5, 0.3333, 0.4932], ["N", 0.6667, 0.6667, 0.4932], ["N", 0.8333, 1.0, 0.4932], ["N", 0.6667, 0.1667, 0.4932], ["N", 0.8333, 0.5, 0.4932], ["N", 0.0, 0.8333, 0.4932], ["N", 1.0, 0.3333, 0.4932], ["Ga", 0.1667, 0.6667, 0.4497], ["Ga", 0.3333, 1.0, 0.4497], ["Ga", 0.1667, 0.1667, 0.4497], ["Ga", 0.3333, 0.5, 0.4497], ["Ga", 0.5, 0.8333, 0.4497], ["Ga", 0.5, 0.3333, 0.4497], ["Ga", 0.6667, 0.6667, 0.4497], ["Ga", 0.8333, 1.0, 0.4497], ["Ga", 0.6667, 0.1667, 0.4497], ["Ga", 0.8333, 0.5, 0.4497], ["Ga", 0.0, 0.8333, 0.4497], ["Ga", 1.0, 0.3333, 0.4497], ["N", 0.0, 0.5, 0.4355], ["N", 0.1667, 0.8333, 0.4355], ["N", 0.0, 0.0, 0.4355], ["N", 0.1667, 0.3333, 0.4355], ["N", 0.3333, 0.6667, 0.4355], ["N", 0.3333, 0.1667, 0.4355], ["N", 0.5, 0.5, 0.4355], ["N", 0.6667, 0.8333, 0.4355], ["N", 0.5, 0.0, 0.4355], ["N", 0.6667, 0.3333, 0.4355], ["N", 0.8333, 0.6667, 0.4355], ["N", 0.8333, 0.1667, 0.4355], ["Ga", 0.0, 0.5, 0.3921], ["Ga", 0.1667, 0.8333, 0.3921], ["Ga", 0.0, 0.0, 0.3921], ["Ga", 0.1667, 0.3333, 0.3921], ["Ga", 0.3333, 0.6667, 0.3921], ["Ga", 0.3333, 0.1667, 0.3921], ["Ga", 0.5, 0.5, 0.3921], ["Ga", 0.6667, 0.8333, 0.3921], ["Ga", 0.5, 0.0, 0.3921], ["Ga", 0.6667, 0.3333, 0.3921], ["Ga", 0.8333, 0.6667, 0.3921], ["Ga", 0.8333, 0.1667, 0.3921], ["N", 0.1667, 0.6667, 0.3779], ["N", 0.3333, 1.0, 0.3779], ["N", 0.1667, 0.1667, 0.3779], ["N", 0.3333, 0.5, 0.3779], ["N", 0.5, 0.8333, 0.3779], ["N", 0.5, 0.3333, 0.3779], ["N", 0.6667, 0.6667, 0.3779], ["N", 0.8333, 1.0, 0.3779], ["N", 0.6667, 0.1667, 0.3779], ["N", 0.8333, 0.5, 0.3779], ["N", 0.0, 0.8333, 0.3779], ["N", 1.0, 0.3333, 0.3779], ["H", 0.3333, 1.0, 0.3553], ["H", 0.1667, 0.1667, 0.3553], ["H", 0.3333, 0.5, 0.3553], ["H", 0.5, 0.8333, 0.3553], ["H", 0.6667, 0.6667, 0.3553], ["H", 0.6667, 0.1667, 0.3553], ["H", 0.8333, 0.5, 0.3553], ["H", 0.0, 0.8333, 0.3553], ["H", 1.0, 0.3333, 0.3553], ["Ga", 0.0033, 0.504, 0.997], ["Ga", 0.1688, 0.8375, 0.0004], ["Ga", 0.0027, 0.0052, 0.9993], ["Ga", 0.1678, 0.334, 0.9985], ["Ga", 0.3372, 0.672, 0.9994], ["Ga", 0.3348, 0.1686, 0.9996], ["Ga", 0.4976, 0.4986, 0.9983], ["Ga", 0.6689, 0.8359, 0.007], ["Ga", 0.5038, 0.0063, 0.0016], ["Ga", 0.6705, 0.3412, 0.0001], ["Ga", 0.841, 0.6707, 0.9983], ["Ga", 0.8293, 0.1709, 0.9985], ["N", 0.1696, 0.6706, 0.0137], ["N", 0.3346, 0.0027, 0.0147], ["N", 0.1686, 0.1702, 0.0143], ["N", 0.3341, 0.5032, 0.0133], ["N", 0.5027, 0.837, 0.015], ["N", 0.5002, 0.3357, 0.0142], ["N", 0.669, 0.667, 0.0127], ["N", 0.8354, 0.0047, 0.0139], ["N", 0.6679, 0.173, 0.015], ["N", 0.84, 0.506, 0.014], ["N", 0.0022, 0.8385, 0.0138], ["N", 0.0011, 0.3358, 0.0126], ["Ga", 0.1662, 0.6666, 0.0569], ["Ga", 0.333, 0.0006, 0.0577], ["Ga", 0.1674, 0.1678, 0.0572], ["Ga", 0.333, 0.4999, 0.0568], ["Ga", 0.4984, 0.8335, 0.0585], ["Ga", 0.4999, 0.333, 0.0572], ["Ga", 0.667, 0.6643, 0.0575], ["Ga", 0.8358, 0.0029, 0.0579], ["Ga", 0.6673, 0.1682, 0.0577], ["Ga", 0.835, 0.5006, 0.057], ["Ga", 0.0003, 0.834, 0.0572], ["Ga", 0.0006, 0.3345, 0.0563], ["N", 0.0, 0.5, 0.0718], ["N", 0.1667, 0.8333, 0.0718], ["N", 0.0, 0.0, 0.0718], ["N", 0.1667, 0.3333, 0.0718], ["N", 0.3333, 0.6667, 0.0718], ["N", 0.3333, 0.1667, 0.0718], ["N", 0.5, 0.5, 0.0718], ["N", 0.6667, 0.8333, 0.0718], ["N", 0.5, 0.0, 0.0718], ["N", 0.6667, 0.3333, 0.0718], ["N", 0.8333, 0.6667, 0.0718], ["N", 0.8333, 0.1667, 0.0718], ["Ga", 0.0, 0.5, 0.1153], ["Ga", 0.1667, 0.8333, 0.1153], ["Ga", 0.0, 0.0, 0.1153], ["Ga", 0.1667, 0.3333, 0.1153], ["Ga", 0.3333, 0.6667, 0.1153], ["Ga", 0.3333, 0.1667, 0.1153], ["Ga", 0.5, 0.5, 0.1153], ["Ga", 0.6667, 0.8333, 0.1153], ["Ga", 0.5, 0.0, 0.1153], ["Ga", 0.6667, 0.3333, 0.1153], ["Ga", 0.8333, 0.6667, 0.1153], ["Ga", 0.8333, 0.1667, 0.1153], ["N", 0.1667, 0.6667, 0.1295], ["N", 0.3333, 1.0, 0.1295], ["N", 0.1667, 0.1667, 0.1295], ["N", 0.3333, 0.5, 0.1295], ["N", 0.5, 0.8333, 0.1295], ["N", 0.5, 0.3333, 0.1295], ["N", 0.6667, 0.6667, 0.1295], ["N", 0.8333, 1.0, 0.1295], ["N", 0.6667, 0.1667, 0.1295], ["N", 0.8333, 0.5, 0.1295], ["N", 0.0, 0.8333, 0.1295], ["N", 1.0, 0.3333, 0.1295], ["Ga", 0.1667, 0.6667, 0.1729], ["Ga", 0.3333, 1.0, 0.1729], ["Ga", 0.1667, 0.1667, 0.1729], ["Ga", 0.3333, 0.5, 0.1729], ["Ga", 0.5, 0.8333, 0.1729], ["Ga", 0.5, 0.3333, 0.1729], ["Ga", 0.6667, 0.6667, 0.1729], ["Ga", 0.8333, 1.0, 0.1729], ["Ga", 0.6667, 0.1667, 0.1729], ["Ga", 0.8333, 0.5, 0.1729], ["Ga", 0.0, 0.8333, 0.1729], ["Ga", 1.0, 0.3333, 0.1729], ["N", 0.0, 0.5, 0.1871], ["N", 0.1667, 0.8333, 0.1871], ["N", 0.0, 0.0, 0.1871], ["N", 0.1667, 0.3333, 0.1871], ["N", 0.3333, 0.6667, 0.1871], ["N", 0.3333, 0.1667, 0.1871], ["N", 0.5, 0.5, 0.1871], ["N", 0.6667, 0.8333, 0.1871], ["N", 0.5, 0.0, 0.1871], ["N", 0.6667, 0.3333, 0.1871], ["N", 0.8333, 0.6667, 0.1871], ["N", 0.8333, 0.1667, 0.1871], ["Ga", 0.0, 0.5, 0.2305], ["Ga", 0.1667, 0.8333, 0.2305], ["Ga", 0.0, 0.0, 0.2305], ["Ga", 0.1667, 0.3333, 0.2305], ["Ga", 0.3333, 0.6667, 0.2305], ["Ga", 0.3333, 0.1667, 0.2305], ["Ga", 0.5, 0.5, 0.2305], ["Ga", 0.6667, 0.8333, 0.2305], ["Ga", 0.5, 0.0, 0.2305], ["Ga", 0.6667, 0.3333, 0.2305], ["Ga", 0.8333, 0.6667, 0.2305], ["Ga", 0.8333, 0.1667, 0.2305], ["N", 0.1667, 0.6667, 0.2447], ["N", 0.3333, 1.0, 0.2447], ["N", 0.1667, 0.1667, 0.2447], ["N", 0.3333, 0.5, 0.2447], ["N", 0.5, 0.8333, 0.2447], ["N", 0.5, 0.3333, 0.2447], ["N", 0.6667, 0.6667, 0.2447], ["N", 0.8333, 1.0, 0.2447], ["N", 0.6667, 0.1667, 0.2447], ["N", 0.8333, 0.5, 0.2447], ["N", 0.0, 0.8333, 0.2447], ["N", 1.0, 0.3333, 0.2447], ["H", 0.3333, 1.0, 0.2674], ["H", 0.1667, 0.1667, 0.2674], ["H", 0.3333, 0.5, 0.2674], ["H", 0.5, 0.8333, 0.2674], ["H", 0.6667, 0.6667, 0.2674], ["H", 0.6667, 0.1667, 0.2674], ["H", 0.8333, 0.5, 0.2674], ["H", 0.0, 0.8333, 0.2674], ["H", 1.0, 0.3333, 0.2674], ["O", 0.1245, 0.973, 0.7248], ["Y", 0.6245, 0.185, 0.9324], ["Sc", 0.4557, 0.7883, 0.75], ["O", 0.8091, 0.813, 0.7208], ["Y", 0.7973, 0.091, 0.8673], ["O", 0.3452, 0.4707, 0.9004], ["O", 0.0728, 0.9274, 0.7847], ["Sc", 0.446, 0.4137, 0.8192], ["O", 0.8228, 0.651, 0.6657], ["O", 0.4683, 0.9567, 0.7717], ["Y", 0.6767, 0.5272, 0.93], ["O", 0.7752, 0.2247, 0.898], ["O", 0.5157, 0.3091, 0.9089], ["O", 0.9911, 0.9727, 0.6661], ["Y", 0.6523, 0.1387, 0.7478], ["O", 0.8524, 0.9723, 0.786], ["O", 0.5815, 0.7695, 0.7808], ["O", 0.3375, 0.1708, 0.782], ["O", 0.1719, 0.3316, 0.9569], ["Sc", 0.9246, 0.1611, 0.8052], ["Sc", 0.8098, 0.5163, 0.7577], ["O", 0.5023, 0.0245, 0.6612], ["O", 0.836, 0.4947, 0.835], ["O", 0.8063, 0.1609, 0.9586], ["Y", 0.5485, 0.9494, 0.815], ["O", 0.4605, 0.4598, 0.7742], ["Sc", 0.3563, 0.323, 0.9316], ["O", 0.1811, 0.9665, 0.846], ["O", 0.5784, 0.1198, 0.8428], ["Y", 0.1609, 0.1445, 0.6931], ["O", 0.8897, 0.0073, 0.8969], ["Y", 0.2369, 0.3844, 0.7566], ["O", 0.3116, 0.4869, 0.8395], ["O", 0.195, 0.692, 0.91], ["Sc", 0.4888, 0.1761, 0.6813], ["O", 0.6776, 0.359, 0.9601], ["Sc", 0.7147, 0.3002, 0.8175], ["O", 0.0702, 0.8574, 0.9029], ["O", 0.3312, 0.6565, 0.6621], ["Y", 0.4382, 0.1801, 0.8683], ["O", 0.5029, 0.5057, 0.664], ["O", 0.8549, 0.5513, 0.8996], ["O", 0.7907, 0.6666, 0.7802], ["Sc", 0.9799, 0.3104, 0.6933], ["O", 0.0642, 0.3525, 0.8954], ["Sc", 0.1689, 0.0978, 0.813], ["O", 0.4995, 0.6499, 0.7204], ["Y", 0.3739, 0.8376, 0.6857], ["O", 0.3036, 0.2469, 0.8438], ["Y", 0.9383, 0.44, 0.8729], ["Y", 0.2071, 0.518, 0.9311], ["Sc", 0.1218, 0.6082, 0.7479], ["O", 0.8904, 0.2777, 0.8378], ["O", 0.5754, 0.361, 0.8395], ["O", 0.645, 0.3282, 0.661], ["Y", 0.4928, 0.6593, 0.8671], ["O", 0.2785, 0.7876, 0.7286], ["O", 0.3543, 0.6968, 0.9588], ["Sc", 0.344, 0.8576, 0.9385], ["O", 0.7374, 0.1449, 0.792], ["O", 0.6443, 0.6283, 0.8912], ["Sc", 0.4732, 0.3035, 0.7508], ["O", 0.32, 0.1595, 0.9587], ["O", 0.3233, 0.1596, 0.6623], ["O", 0.876, 0.7735, 0.8431], ["O", 0.6764, 0.8897, 0.8427], ["O", 0.9769, 0.4615, 0.6651], ["Sc", 0.0081, 0.6747, 0.9311], ["Sc", 0.7291, 0.5697, 0.8585], ["O", 0.6517, 0.3275, 0.7729], ["Y", 0.3285, 0.4954, 0.6896], ["O", 0.9663, 0.5186, 0.7792], ["O", 0.5877, 0.9431, 0.719], ["O", 0.1735, 0.8499, 0.9584], ["Y", 0.0126, 0.8037, 0.693], ["O", 0.0976, 0.636, 0.847], ["Sc", 0.6565, 0.6527, 0.6889], ["O", 0.3238, 0.3191, 0.7208], ["Sc", 0.2073, 0.3233, 0.8719], ["O", 0.1907, 0.7608, 0.7873], ["Sc", 0.7443, 0.7999, 0.8125], ["O", 0.4924, 0.4871, 0.9577], ["O", 0.1944, 0.1705, 0.9045], ["Sc", 0.9981, 0.9429, 0.871], ["O", 0.8448, 0.1549, 0.6642], ["Y", 0.9957, 0.7082, 0.8109], ["O", 0.8573, 0.6739, 0.9577], ["O", 0.1523, 0.3166, 0.6658], ["Sc", 0.6194, 0.6392, 0.755], ["Sc", 0.9588, 0.9604, 0.7518], ["O", 0.8136, 0.2986, 0.7171], ["O", 0.501, 0.0037, 0.9613], ["Y", 0.2351, 0.615, 0.8162], ["Y", 0.8103, 0.462, 0.6902], ["O", 0.387, 0.7815, 0.8446], ["O", 0.0311, 0.5272, 0.9564], ["O", 0.6623, 0.8084, 0.6638], ["O", 0.9615, 0.6219, 0.7237], ["Y", 0.2675, 0.956, 0.7605], ["O", 0.9762, 0.1287, 0.7201], ["O", 0.0062, 0.0198, 0.9586], ["O", 0.1097, 0.2301, 0.7876], ["O", 0.6587, 0.5022, 0.725], ["Y", 0.7788, 0.9791, 0.6943], ["Y", 0.9674, 0.1698, 0.9308], ["O", 0.4671, 0.1447, 0.7254], ["O", 0.1421, 0.4546, 0.7207], ["O", 0.003, 0.0962, 0.8412], ["O", 0.4004, 0.9929, 0.9026], ["Y", 0.2351, 0.8288, 0.8715], ["Sc", 0.1519, 0.0093, 0.9352], ["O", 0.5946, 0.6085, 0.8319], ["O", 0.1839, 0.8292, 0.6647], ["O", 0.2836, 0.5932, 0.7694]]}, "definitions": "The barrier for holes is the channel's valence edge less the insulator's, and that for electrons is the insulator's conduction edge less the channel's. By our own rule, the glass's valence edge passes over one filled level for every 20 anions, which in oxides usually puts it 0.2 to 0.7 eV under the highest, and with nitrogen can put it further. Its conduction edge passes over up to as many empty levels that are spread over fewer than ten atoms.", "run_times": ["r²SCAN and HSE06 on the channel's crystal (4 atoms): 11 s on 16 vCPUs (Intel Xeon).", "melt, quench and vibrations of the glass with PET-MAD, 6 runs (100 atoms): 1,968 to 2,043 s each on 4 vCPUs (AMD EPYC).", "r²SCAN relaxation of the glass in the DFT code, 6 runs (100 atoms): 74 to 296 s each on 16 vCPUs (AMD EPYC).", "levels of the glass in the DFT code, once with HSE06 and twice with dielectric-dependent PBE0, 6 runs (100 atoms): 212 to 437 s each on 16 vCPUs (AMD EPYC, Intel Xeon).", "melt and quench of the insulator on the channel with PET-MAD, 10 runs (282 atoms): 798 to 1,576 s each on 16 vCPUs (AMD EPYC, Intel Xeon).", "r²SCAN relaxation of the stack in the DFT code, 10 runs (372 atoms): 363 to 992 s each on 16 vCPUs (AMD EPYC, Intel Xeon)."]}